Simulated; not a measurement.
{"formula": "FeB", "space_group": "Cmcm", "property": "Bader charges", "method": {"name": "r²SCAN, with Bader's analysis of the density", "program": "our DFT code", "known_error": "In our tests on over 100 crystals, our DFT code's and VASP's mean charges of an element differed by 0.01 e in the median, and by about 0.3 e at most, in perchlorates, where our DFT code's match a calculation with all the electrons."}, "notes": ["A Bader charge is not an oxidation state: in a salt it's usually smaller, and in an alloy it also counts how the atoms share the space.", "Our own script averages the atoms' charges, and gives any maximum of the density on a bond between two like atoms of a non-metal or metalloid to those atoms.", "Electrons between the atoms, as in an electride, count as an atom's unless the density has a maximum there.", "The remaining notes are on the crystal's structure and ground state.", "r²SCAN can give a metal moments that are too large, or that the real one lacks, and can choose the wrong order."], "structure": {"cell": {"a": 2.905, "b": 7.593, "c": 2.922}, "sites": [["Fe", "4c", 0, 0.1457, 0.25], ["B", "4c", 0, 0.4336, 0.25]], "relaxed_in": "r²SCAN", "starting_structure": "a calculated one from the Materials Project"}, "values": {"mean_charges_e": {"Fe": 0.54, "B": -0.54}, "mean_basin_volumes_Å3": {"Fe": 8.8, "B": 7.3}}, "ground_state": {"method": "r²SCAN", "program": "our DFT code", "energy_above_hull_meV_per_atom": 0, "magnetic_order": "ferromagnetic"}, "run_times": {"this_property": ["Our DFT code, r²SCAN single point with Bader charges (4 atoms, 6,912 k-points, spin-polarised): 27 s on 16 vCPUs (Intel Xeon)."]}}